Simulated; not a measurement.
{"formula": "TiCrCo", "space_group": "Amm2", "property": "electric field gradients and quadrupole couplings", "method": {"name": "r²SCAN", "program": "dft", "known_error": "In our tests on 74 crystals, none a known magnet or with a U, 83 quadrupole couplings lay typically 10% from the measured ones, but small ones can be far off, and in four salts with nearly degenerate d orbitals Fe's Mössbauer splittings were mostly 1.6 to 3 times too large."}, "notes": ["The gradients are for atoms at rest. Vzz is the tensor's principal value of largest size. A coupling is the size of eQVzz/h, for the isotope's tabulated quadrupole moment Q (Stone, IAEA, INDC(NDS)-0833, 2021). A site's number counts its element's sites in the structure's order.", "The gradients are those of the magnetic state, whose order, uneven filling of the orbitals or slight distortion can give a site a gradient or an asymmetry that the structure's symmetry forbids. Where it makes a site's atoms differ, the largest is given. An NQR line leaves out the hyperfine field of that order, which would split it.", "The remaining notes are on the crystal's structure and ground state.", "r²SCAN puts the magnetic metals Cr, Fe and Co too low in energy beside many of their compounds, so one that has been made can seem unstable, most of all where that element is among its competing phases.", "r²SCAN can give a metal moments that are too large, or that the real one lacks, and can choose the wrong order."], "caution": "Some of these results are doubtful; see the notes after them.", "structure": {"cell": {"a": 7.688, "b": 4.769, "c": 8.421}, "sites": [["Ti", "4c", 0.1894, 0, 0], ["Ti", "4c", 0.3132, 0, 0.3303], ["Cr", "4c", 0.2535, 0, 0.6669], ["Cr", "4d", 0, 0.2443, 0.2503], ["Co", "2a", 0, 0, 0.4912], ["Co", "2b", 0.5, 0, 0.8367], ["Co", "4e", 0.5, 0.2434, 0.0797]], "relaxed_in": "r²SCAN", "starting_structure": "a guess, made by putting other elements into another crystal's structure, and relaxing or resizing it with learned potentials"}, "values": {"sites": {"Ti1": {"Vzz_1e21_V_per_m2": -1.35, "asymmetry": 0.52, "isotope": "49Ti", "quadrupole_coupling_size_MHz": 8.09, "highest_NQR_line_MHz": 1.68}, "Ti2": {"Vzz_1e21_V_per_m2": 0.8, "asymmetry": 0.1, "isotope": "49Ti", "quadrupole_coupling_size_MHz": 4.78, "highest_NQR_line_MHz": 1.02}, "Cr1": {"Vzz_1e21_V_per_m2": -2.13, "asymmetry": 0.1, "isotope": "53Cr", "quadrupole_coupling_size_MHz": 7.71, "highest_NQR_line_MHz": 3.86}, "Cr2": {"Vzz_1e21_V_per_m2": 2.2, "asymmetry": 0.31, "isotope": "53Cr", "quadrupole_coupling_size_MHz": 7.96, "highest_NQR_line_MHz": 4.04}, "Co1": {"Vzz_1e21_V_per_m2": -1.91, "asymmetry": 0.9, "Vzz_axis": "along c", "isotope": "59Co", "quadrupole_coupling_size_MHz": 19.4, "highest_NQR_line_MHz": 3.8}, "Co2": {"Vzz_1e21_V_per_m2": -3.37, "asymmetry": 0.81, "Vzz_axis": "along c", "isotope": "59Co", "quadrupole_coupling_size_MHz": 34.2, "highest_NQR_line_MHz": 6.82}, "Co3": {"Vzz_1e21_V_per_m2": -2.89, "asymmetry": 0.44, "Vzz_axis": "at 34° to its shortest bond (to Co)", "isotope": "59Co", "quadrupole_coupling_size_MHz": 29.4, "highest_NQR_line_MHz": 6.17}}}, "ground_state": {"method": "r²SCAN", "program": "dft", "energy_above_hull_meV_per_atom": 225, "magnetic_order": "ferrimagnetic", "kind_of_order_is_decided_in_this_method": false}, "notes_on_the_results": {"notes": ["By Löwdin's projections, Co1's d orbitals hold 7.80 electrons, and dxy + dx²−y² − (dxz + dyz)/2 − dz² is +0.02, with z along the axis of Vzz; Co2's d orbitals hold 7.82 electrons, and dxy + dx²−y² − (dxz + dyz)/2 − dz² is +0.02, with z along the axis of Vzz; Co3's d orbitals hold 7.82 electrons, and dxy + dx²−y² − (dxz + dyz)/2 − dz² is +0.03, with z along the axis of Vzz. These counts move charge from anions to cations, so they compare only between sites with like neighbours, and to about 0.03 electron. A positive imbalance makes Vzz more positive, but uneven p orbitals, which aren't counted, often outweigh it.", "At Ti1, Ti2, Cr1 and Cr2, a coarser mesh of k-points may change the gradient by up to a quarter, or by 0.04 × 10²¹ V/m² where it is small.", "Where the asymmetry is near 1, Vzz's sign and axis say little.", "The remaining notes are on the crystal's structure and ground state.", "The magnetic order is undecided, since the lowest states are too close to rank with confidence."]}, "run_times": {"this_property": ["r²SCAN single point with electric field gradients, 2 runs (12 atoms, spin-polarised): 1.9 min (648 k-points) and 3.3 min (1,296 k-points) on 16 vCPUs (AMD EPYC).", "r²SCAN single point (12 atoms, 720 k-points, spin-polarised): 2.3 min on 16 vCPUs (AMD EPYC).", "Together these used 2.0 vCPU-hours."]}}